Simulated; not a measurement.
{"formula": "Cs3AcAs2O6", "space_group": "P-3m1", "property": "band gap", "method": {"name": "HSE06, without phonons or spin–orbit coupling, but for the values that name the coupling", "program": "dft", "known_error": "In our tests on crystals other than halides to which it gave 4 to 6 eV, HSE06 missed 14 measured band gaps by 0.4 eV on average, nearly always too narrow, and 28 edges of absorption by as much, either way."}, "notes": ["The change that spin–orbit coupling makes to the gap is from HSE06 made self-consistent with it."], "values": {"band_gap_eV": 4.55, "gap_type": "indirect", "valence_top_at": "L", "conduction_bottom_at": "Γ", "least_direct_gap_eV": 4.63, "least_direct_gap_at": "Γ", "band_gap_with_spin_orbit_eV": 4.53, "least_direct_gap_with_spin_orbit_eV": 4.61}, "structure": {"cell": {"a": 6.299, "c": 7.921}, "sites": [["Cs", "1a", 0, 0, 0], ["Cs", "2d", "1/3", "2/3", 0.3168], ["Ac", "1b", 0, 0, 0.5], ["As", "2d", "1/3", "2/3", 0.7796], ["O", "6i", 0.188, 0.812, 0.6803]], "relaxed_in": "r²SCAN", "starting_structure": "a calculated one from the Alexandria database"}, "ground_state": {"method": "r²SCAN", "program": "dft", "energy_above_hull_meV_per_atom": 0, "band_gap_eV": 3.81, "band_gap_with_spin_orbit_eV": 3.79, "magnetic_order": "none"}, "run_times": {"this_property": ["HSE06 single point with band energies, 2 runs (12 atoms, 18 k-points): 21 s (bands at 1 k-point) and 61 s (bands at 3 k-points) on 16 vCPUs (Intel Xeon).", "HSE06+SOC single point with band energies (12 atoms, 18 k-points, bands at 1 k-point): 4.1 min on 32 vCPUs (Intel Xeon).", "Together these used 2.6 vCPU-hours."]}}